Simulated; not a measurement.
{"formula": "Sc2GeTe4", "space_group": "C2/m", "property": "vacancy", "of": {"defect": "Te vacancy", "site": ["Te", "4i", 0.1211, 0, 0.4554], "charge": 0}, "method": {"name": "r²SCAN+rVV10 supercell, relaxed in a fixed cell", "program": "dft", "known_error": "In 25 pure metals the vacancy's energy was 0.3 eV from the measured one on average and up to 1.1 eV off, and five vacancies other than O's in compounds with a gap were 0.2 to 1.1 eV too low; no alloy or metallic compound was checked, and of magnetic compounds only two oxides, whose O vacancies were 0.3 and 0.9 eV too high."}, "notes": ["It is in a supercell of 63 atoms that repeats every 12.4 Å.", "In the compound the chemical potential of Te is at most its element's, and wherever it is lower, the vacancy costs less by as much.", "This functional tends to spread electrons that may really be localised, with a distortion and a deep level, and no starting structure was made to localise a single one.", "Only the neutral defect was calculated, though in a crystal with a gap a charged one may cost less.", "An element's sites are numbered in the order in which the structure lists them.", "The values leave out spin–orbit coupling.", "The remaining notes are on the crystal's structure and ground state.", "With spin–orbit coupling a gap in r²SCAN+rVV10 is usually too narrow, so it needn't be nearer the real one than the gap without."], "caution": "Some of these results are doubtful; see the notes after them.", "values": {"formation_energy_with_its_atom_put_in_its_element_eV": 2.92, "the_same_with_no_atom_moved_eV": 3.52, "element_as": "trigonal Te (space group P3_121)", "change_of_net_moment_muB": 0.0}, "structure": {"cell": {"a": 15.418, "b": 4.139, "c": 7.21, "beta": 116.27}, "sites": [["Sc", "4i", 0.2596, 0, 0.2782], ["Ge", "2a", 0, 0, 0], ["Te", "4i", 0.1211, 0, 0.4554], ["Te", "4i", 0.3653, 0, 0.0242]], "relaxed_in": "r²SCAN+rVV10", "starting_structure": "a calculated one from the Alexandria database"}, "ground_state": {"method": "r²SCAN+rVV10", "program": "dft", "energy_above_hull_meV_per_atom": 52, "magnetic_order": "none"}, "notes_on_the_results": {"notes": ["Of the sites that DFT relaxed, the cheapest is Te1.", "Relaxing moves the nearest atoms: 3 Sc by 0.30 to 0.42 Å outwards; 1 Ge by 0.16 Å outwards.", "The crystal's gap in r²SCAN+rVV10 is 0.46 eV, and the vacancy leaves 2.0 electrons in the conduction band or near it. Electrons or holes crowd the band of so small a cell, and an estimate of that, 0.32 eV, has been taken off the energy. Even so, the vacancy's energy can lie 0.5 eV from a lone one's.", "A learned potential (PET-OMat) gave DFT its first guesses, and found no other low minimum by pushing the atoms around this vacancy. Also relaxed: Te2, at the same energy, but 0.32 eV lower without our estimates for crowded bands (its largest move is Ge's 0.64 Å, its shortest new contact is Ge–Ge at 2.94 Å and its highest filled level lies about 0.2 eV above the valence band); Te1 from the undistorted crystal, 0.13 eV higher, but 0.19 eV lower without our estimates for crowded bands (its largest move is Ge's 1.50 Å, its shortest new contact is Ge–Sc at 2.87 Å and its highest filled level lies about 0.2 eV above the valence band).", "The remaining notes are on the crystal's structure and ground state.", "In r²SCAN+rVV10, a gap as narrow as this crystal's is often half the real one, or less."]}, "run_times": {"this_property": ["The learned potential PET-OMat, relaxations of a supercell with a vacancy (62 atoms, 2 defect positions): 50 s on 16 vCPUs (AMD EPYC).", "r²SCAN+rVV10 relaxation in a fixed cell, 2 runs (62 atoms, 6 k-points): 56 s (5 steps) and 70 s (12 steps) on 16 vCPUs.", "r²SCAN+rVV10 relaxation in a fixed cell, 3 runs (6 k-points): from 1.9 min (63 atoms, 5 steps) to 7.0 min (62 atoms, 12 steps) on 4 vCPUs, summing to 12 min.", "r²SCAN+rVV10 single point, 6 runs (62 atoms): from 47 s (6 k-points, spin-polarised) to 3.8 min (3×3×3 k-mesh) on 16 vCPUs, summing to 10 min.", "r²SCAN+rVV10 single point, 4 runs (62 atoms): from 5 s (3×3×3 k-mesh) to 6 s (6 k-points, spin-polarised) on one H100 GPU, summing to 21 s.", "r²SCAN+rVV10 single point, 5 runs: from 10 s (7 atoms, 54 k-points) to 3.4 min (62 atoms, 6 k-points, spin-polarised) on 4 vCPUs (Intel Xeon), summing to 8.8 min.", "Together these used 5.0 vCPU-hours and 21 s of an H100.", "Its runs, timed or not, include those on the perfect crystal, but not any shared ones behind its element's energy."]}}